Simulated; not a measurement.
{"step": "MoOCl3* → MoCl3* + O*", "covered_by": "Si*, 12 in the cell, or 10.7 a nm²", "face": "Mo(110)", "about": "Part of a network of reactions for the thermal atomic layer deposition of Mo on itself. The slab was cut from the crystal at rev-vdW-DF2's lattice (a = 3.149 Å), and is 6.7 Å thick, with its lowest 50% of atoms held. In rev-vdW-DF2's tests of this slab with Cl, CO and an adatom, a finer k-mesh than the energies' moved an energy of adsorption by up to 0.03 eV (1.5%), a wider cell (where the site was the same) by 0.02 eV (0.8%), and more held layers by 0.02 eV (0.9%), where the percentages are of those energies' mean size. ", "method": "Plane-wave PAW DFT in our DFT code. rev-vdW-DF2 made the structures and vibrations, from starts that learned potentials proposed, and r²SCAN+rVV10, optB88-vdW and RPBE are single points on those structures. optB88-vdW is close kin to rev-vdW-DF2, so their agreement shows little. RPBE has no dispersion, so it binds large fragments too weakly, to the slab and to each other. A star marks what is adsorbed. Energies are electronic, with no zero-point energy unless they say so. PET-MAD ran with D3 dispersion. The slab is Mo64, with its lowest 32 atoms held, in a cell of 1.12 nm² by 25 Å, with a dipole correction. Its k-mesh is 2×2 shifted for structures and 3×3 for energies, which are extrapolated from a Gaussian smearing of 0.2 eV. Each energy had a search for lower electronic states. rev-vdW-DF2's also tested for a magnet, and the other methods have spin only where it found one. In a bond or a structure the slab's atoms are marked (s) and the layer's (l), and z is from the slab's highest atom under the layer alone. Atoms count as bonded within 1.22 times the sum of their covalent radii plus 0.1 Å, and hollows of different stacking aren't told apart. Wavenumbers are with the slab held still, so by the reduced mass the stretch of a bond to one of its atoms is too low, by up to about half where that atom is much the lighter. The layer is held still too, so the stretch of a heavy atom's bond to one of its light atoms can be several times too low. The layer serves as the surface. Its atoms stay near their places in the lowest arrangement found in which all touch the slab, and none of the slab's moves by over about 1.8 Å. Each energy is taken against that layer alone. Whatever the equation names is added to the whole layer. Whether such a layer would form, or last at a process's temperature, isn't tested here. Each reactant and product is at its lowest found, in a cell of its own with the whole layer.", "the_layer_alone_in_rev-vdW-DF2": {"copies_by_their_bonds": {"Si to 4 Mo": 8, "Si to 3 Mo": 4}, "contacts_of_bonding_length_between_copies": {"Si–Si": 12}}, "search": "The learned potential PET-MAD began 18 scans and 40 guesses with the bonds half made, and refined the lowest. DFT tried 3 of its lowest paths, and a lower one may exist. Moves between sites are taken to be faster than the step.", "known_errors": ["Against 15 barriers of small molecules on Ru, Rh, Ir and NiAl, derived from measurements (three are those of functionals that match molecular beams, one of them RPBE), the mean absolute error was 0.41 eV (46% of the mean size) in rev-vdW-DF2, 0.50 (55%) in r²SCAN+rVV10, 0.35 (39%) in optB88-vdW and 0.16 (18%) in RPBE. On average rev-vdW-DF2 put the 7 from the gas 0.56 eV (77%) too low, the 5 splittings on the surface 0.29 eV (31%) too low and the 3 recombinations 0.28 eV (22%) too high. In rev-vdW-DF2, 29 differences between them of over 0.2 eV (0.87 on average) were 58% off, and 86% had the right sign. So rev-vdW-DF2 missed our pass mark (0.2 eV and 25%, with differences under 50% off and 85% right in sign). RPBE met it. Trends between faces are barely tested. No measured case had a halogen, a precursor or a large ligand, or was on Mo or a silicide.", "In all 26 whole reactions that were checked against tabulated enthalpies (of metal halides, carbonyls and RuO₄), all four methods put the way from the gaseous precursor to the film too far uphill, by a mean 1.6 to 1.9 eV a molecule (47% to 57% of the mean size). Their spread doesn't show this error, and how it's shared among the steps is unknown.", "That check is of clean faces. Among spectators only two values were checked, water's binding among O on Ru and CO's barrier to burning among O on Rh (with 0.44 of a layer, against the measured 0.5), and the mean absolute error was 0.18 eV (20% of the mean size) in rev-vdW-DF2, 0.33 (37%) in r²SCAN+rVV10, 0.18 (21%) in optB88-vdW and 0.27 (30%) in RPBE. These are too few for a pass.", "A lower arrangement may exist. A fragment that is no step's reactant has seldom had such a start.", "Of 161 random states and tops on covered faces, a search twice as long from another seed found one lower by over 0.1 eV for 29 (18%), by 1.12 eV at most, and only a higher one for 25. It found one for 1 of the 2 that had none.", "In 14 random cases with no spin in the narrower cells, VASP's r²SCAN+rVV10 gave the saddles' heights over their two ends within 0.008 eV of this program's on average (1.0% of their mean size), and 0.04 eV at worst."], "outcome": "On the lowest proposed path DFT couldn't converge this step's saddle, so the barrier is only an estimate, which may be too high or too low. The top is no stationary point: DFT relaxed it with its reacting coordinates held where PET-MAD's path was highest, and with springs on any other bond within the adsorbate that was about to part. ", "top_above_the_reactants_eV": {"clean": {"rev-vdW-DF2": 0.57, "r²SCAN+rVV10": 0.62, "optB88-vdW": 0.53, "RPBE": 0.46}}, "top_above_the_free_molecule_eV": {"clean": {"rev-vdW-DF2": -4.8, "r²SCAN+rVV10": -5.2, "optB88-vdW": -4.75, "RPBE": -2.72}}, "in_rev-vdW-DF2": {"apart": {"MoOCl3*": "Mo to 3 Mo and 3 Si; Cl to 1 Si (×2); O to 2 Mo and 1 Si"}, "at_the_top": {"bonds_to_the_slab_Å": {"Mo1–Si(l)": [2.47, 2.51, 2.65, 3.13], "Mo1–Mo(s)": [3.05], "Cl2–Si(l)": [2.19], "Cl4–Si(l)": [2.14], "O5–Si(l)": [1.75, 1.76]}, "own_bonds_Å": {"Mo1–Cl2": 2.59, "Mo1–Cl3": 2.33, "Mo1–Cl4": 2.81, "Mo1–O5": 2.43}, "bader_charge_e": -2.51, "bader_charges_e": {"Mo1": 0.85, "Cl2": -0.62, "Cl3": -0.49, "Cl4": -0.7, "O5": -1.54}, "work_function_eV": {"the_layer_alone": 5.19, "with_it": 5.45}, "wavenumbers_cm-1": "65 80 86 93 111 140 157 171 183 210 276 298 343 435 528", "structure_Å": "Mo1 0.00 0.00 2.91; Cl2 1.14 -2.09 3.94; Cl3 -0.85 0.11 5.08; Cl4 2.41 1.04 3.91; O5 -1.29 2.05 2.90; Mo(s) -0.72 -0.33 -0.04; Si(l) -1.82 -1.51 2.05; Si(l) 2.69 1.14 1.80; Si(l) -2.17 1.01 1.79; Si(l) 1.09 -1.90 1.77; Si(l) -0.82 3.31 1.78"}}, "notes": ["Where a top lies below the reactants or the products, the barrier is only the rise to the higher of those."], "doubts": ["Some of these results are doubtful; see the notes after them."], "notes_on_the_results": {"doubts": ["MoOCl3* moves an atom of the slab or the layer by 0.96 Å, so it doesn't simply lie on the face as that was cut.", "In rev-vdW-DF2 1 of 5 starts of MoOCl3* on the clean face didn't stay as they were. The lowest of those became MoOCl2* + Cl*, 0.23 eV below the given state, which may be short-lived.", "On PET-MAD 60 of 64 starts of MoOCl3* on the clean face broke up, so it may split as it lands. Its state is only the lowest that stayed whole.", "The top moves an atom of the slab or the layer by 1.04 Å, so it doesn't simply lie on the face as that was cut.", "Another path has a saddle in rev-vdW-DF2, at +0.76 eV from this top."]}, "run_times": ["a search for a fragment's layers with the learned potential PET-MAD (89 atoms): 1,412 s on 16 vCPUs (AMD EPYC).", "anneals by molecular dynamics, and relaxations with a learned potential, and not DFT (76 atoms): 113 s on one shared H100.", "relaxations with a learned potential, and not DFT (76 atoms): 1 s on one shared H100.", "rev-vdW-DF2 relaxation of a slab in our DFT code, 5 runs (76 atoms): 47 to 112 s each on 16 vCPUs (AMD EPYC).", "rev-vdW-DF2 single point on a slab in our DFT code, with a search for lower electronic states, 4 runs (76 to 81 atoms): 22 to 321 s each on 16 vCPUs (AMD EPYC).", "a search for a fragment's poses with the learned potential PET-MAD (81 atoms): 1,439 s on 16 vCPUs (Intel Xeon).", "a search for a step's saddles with the learned potential PET-MAD (81 atoms): 1,808 s on 16 vCPUs (AMD EPYC).", "rev-vdW-DF2 search for a saddle and its ends in our DFT code, with the learned potential PET-MAD choosing the steps (81 atoms): 1,757 s on 16 vCPUs (Intel Xeon).", "r²SCAN+rVV10 single point on a slab in our DFT code, with a search for lower electronic states, 2 runs (76 to 81 atoms): 166 to 330 s each on 16 vCPUs (AMD EPYC, Intel Xeon).", "optB88-vdW single point on a slab in our DFT code, with a search for lower electronic states, 2 runs (76 to 81 atoms): 41 to 130 s each on 16 vCPUs (AMD EPYC).", "RPBE single point on a slab in our DFT code, with a search for lower electronic states, 2 runs (76 to 81 atoms): 45 to 73 s each on 16 vCPUs (AMD EPYC, Intel Xeon).", "rev-vdW-DF2 force constants of an adsorbate by finite differences in our DFT code (81 atoms): 1,015 s on 16 vCPUs (Intel Xeon)."]}